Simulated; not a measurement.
{"formula": "SrCaAg2Zn2", "space_group": "P-3m1", "property": "plasma frequency and Fermi velocity", "method": {"name": "r²SCAN", "program": "The DFT code and BoltzTraP2 26.3.1", "known_error": "In our tests on 28 metals, its plasma frequencies missed the measured ones by 13% in the median and were mostly too high, most of all in the magnets Fe and FeSn, at 1.7 and 2.6 times the measured."}, "notes": ["BoltzTraP2 interpolated the bands from 415 irreducible k-points. The sums over the Fermi surface are at 300 K, without spin–orbit coupling. The plasma frequency is Drude's, unscreened. All electrons are taken to have one mean free path λ, which isn't calculated. Correlations that make electrons heavier are left out."], "structure": {"cell": {"a": 4.574, "c": 8.006}, "sites": [["Sr", "1a", 0, 0, 0], ["Ca", "1b", 0, 0, 0.5], ["Ag", "2d", "1/3", "2/3", 0.2785], ["Zn", "2d", "1/3", "2/3", 0.7213]], "relaxed_in": "r²SCAN", "starting_structure": "a calculated one from the Alexandria database"}, "values": {"plasma_frequency_eV": 5.39, "rms_fermi_velocity_1e5_m_per_s": 7.09, "resistivity_times_mean_free_path_1e-16_ohm_m2": 13.4, "lowest_plasma_frequency_eV": 3.06, "highest_plasma_frequency_eV": 6.23, "resistivity_times_mean_free_path_along_best_axis_1e-16_ohm_m2": 10.4, "resistivity_times_mean_free_path_along_worst_axis_1e-16_ohm_m2": 31.4}, "ground_state": {"method": "r²SCAN", "program": "dft", "energy_above_hull_meV_per_atom": 29, "magnetic_order": "none"}, "notes_on_the_results": {"notes": ["The plasma frequency is 6.23 eV in the ab plane and 3.06 along c, with a root mean square of 5.39. On their own k-mesh, these sums have 0.53 states per eV and atom at the Fermi level.", "The resistivity times λ is 10.4 × 10⁻¹⁶ Ω m² in the ab plane and 31.4 along c, with a harmonic mean of 13.4."]}, "run_times": {"this_property": ["r²SCAN single point with band energies, 2 runs (6 atoms, 375 k-points): 17 s (bands at 69 k-points) and 24 s (bands at 168 k-points) on 4 vCPUs (AMD EPYC).", "r²SCAN single point with band energies, 3 runs (6 atoms, 375 k-points): from 10 s (bands at 415 k-points) to 11 s (bands at 320 k-points) on 16 vCPUs (AMD EPYC), summing to 31 s.", "BoltzTraP2, band interpolation and Boltzmann transport, 3 runs (6 atoms): from 9 s (6 bands, 415 irreducible k-points) to 14 s (6 bands, 168 irreducible k-points) on 4 vCPUs (AMD EPYC), summing to 35 s.", "Together these used 13 vCPU-minutes."]}}